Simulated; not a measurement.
{"formula": "CaCuN", "space_group": "P4_2/mmc", "property": "infrared spectrum", "method": {"name": "r²SCAN, from the harmonic vibrations at Γ and the Born charges", "program": "dft", "known_error": "In our tests of r²SCAN on 200 measured infrared and Raman lines of 41 crystals, half of the frequencies were within 1.6% and nine in ten within 7%, soft ones worst, but no intensity was compared with a measurement."}, "notes": ["Only a few kinds of bond are examined in naming a mode's motion, so it may also stretch others.", "The lines are at their harmonic, transverse frequencies. Stability away from Γ wasn't calculated. Intensities are areas, averaged over directions and for a mole of the formula as it's written. A relative one has the largest as 100, and is null where symmetry forbids the line. Brackets give the direction of the field that is absorbed. Only the main shares of the kinetic energy are given."], "caution": "The crystal's structure or ground state is in some doubt; see the notes after the results.", "values": {"infrared_active_lines": 6, "strongest_line_cm-1": 726, "its_intensity_km_per_mol": 1814, "total_intensity_km_per_mol": 2678, "highest_polar_longitudinal_frequency_cm-1": 784, "lines": [{"frequency_cm-1": 75, "symmetry": "B2u", "relative_intensity": null, "raman_active": false, "kinetic_energy": "Cu 99%"}, {"frequency_cm-1": 115, "symmetry": "Eu (⊥ c)", "relative_intensity": 0, "raman_active": false, "kinetic_energy": "Cu 92%"}, {"frequency_cm-1": 159, "symmetry": "A2u (∥ c)", "relative_intensity": 1, "raman_active": false, "kinetic_energy": "Cu 46%, Ca 40%"}, {"frequency_cm-1": 164, "symmetry": "Eu (⊥ c)", "relative_intensity": 8, "raman_active": false, "kinetic_energy": "Ca 42%, Cu 35%, N 23%"}, {"frequency_cm-1": 181, "symmetry": "Eg", "relative_intensity": null, "raman_active": true, "kinetic_energy": "Ca 100%"}, {"frequency_cm-1": 306, "symmetry": "Eu (⊥ c)", "relative_intensity": 19, "raman_active": false, "kinetic_energy": "N 75%, Ca 24%"}, {"frequency_cm-1": 307, "symmetry": "B2u", "relative_intensity": null, "raman_active": false, "kinetic_energy": "N 99%"}, {"frequency_cm-1": 311, "symmetry": "A2u (∥ c)", "relative_intensity": 20, "raman_active": false, "kinetic_energy": "N 74%, Ca 26%"}, {"frequency_cm-1": 317, "symmetry": "B1g", "relative_intensity": null, "raman_active": true, "kinetic_energy": "Ca 100%"}, {"frequency_cm-1": 726, "symmetry": "Eu (⊥ c)", "relative_intensity": 100, "raman_active": false, "kinetic_energy": "N 82%, Cu 18%", "motion": "stretches Cu–N"}]}, "structure": {"cell": {"a": 3.667, "c": 6.755}, "sites": [["Ca", "2e", 0, 0, 0.25], ["Cu", "2b", 0.5, 0.5, 0], ["N", "2c", 0, 0.5, 0]], "relaxed_in": "r²SCAN", "starting_structure": "a calculated one from the Alexandria database"}, "ground_state": {"method": "r²SCAN", "program": "dft", "energy_above_hull_meV_per_atom": 0, "magnetic_order": "none"}, "notes_on_the_results": {"notes": ["By symmetry, the optical modes are B1g + Eg, seen in Raman spectra alone; 2A2u + 4Eu, seen in infrared spectra alone; and 2B2u, seen in neither.", "The Born charges, as means over directions and each element's atoms, are 2.44 for Ca, 0.28 for Cu and −2.73 for N. A line's dipole needn't follow from the mean Born charges, since their principal values run from −1.02 to 2.64 for Cu and from −5.03 to −1.41 for N.", "The remaining notes are on the crystal's structure and ground state.", "In r²SCAN, a gap as narrow as this crystal's is often half the real one, or less."]}, "run_times": {"this_property": ["r²SCAN DFPT Γ-point phonons, permittivity and Born charges with their ground state (6 atoms, 392 k-points, 1,280-point k-mesh for the density and further k-points of its own for the field's response): 87 s on 4 vCPUs (AMD EPYC 9R45)."]}}